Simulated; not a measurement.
{"formula": "CdGaCl3", "space_group": "Pnma", "property": "orbital make-up of the electronic states", "method": {"name": "r²SCAN+rVV10, with Löwdin's projections of the states", "program": "our DFT code", "known_error": "In our tests on 61 crystals, our DFT code and VASP agreed within 0.05 eV on a centre and 1 point on a share nine times in ten, but another choice of orbitals often changes a share by 10 to 60% of itself, and typically moves a centre by 0.1 eV, or by 0.3 for an early metal's d and 0.7 for a metal's p."}, "notes": ["Our DFT code projects the states on free atoms' orbitals, made orthogonal by Löwdin's method, and our own script averages over energy, so counts and shares are approximate.", "A shell's centre is the mean energy of the middle 80% of its filled states, over all its element's atoms, and its marks are the means around their 10% and 90% points. Its count includes its share of the bonds, so a formally empty shell has one too.", "In our tests against measurement (in arXiv:1505.05245 and arXiv:2007.11150), r²SCAN put the d states of Zn and Cd 1.6 to 3.2 eV too high.", "Energies are from the valence-band top, and states are counted down to −17 eV. A shell may have gaps between its marks, so its centre is a mean and needn't be a level. Weight in a distant band can pull a mark far out, and the centre too.", "The shares of the highest filled and the lowest empty state are means over any states that are degenerate with them. Those within 0.3 eV can differ, since a flatter band nearby can outweigh that state.", "The rest of the states lies in shells that aren't named, such as most elements' outer s, or in no orbital, as between the atoms. At the lowest empty state it is so large that the named shells are a poor description. Most metals' empty p shells aren't projected on, so their neighbours' counts and shares take in part of that weight.", "The remaining notes are on the crystal's structure and ground state.", "The gap of a halide in r²SCAN+rVV10 is typically 25 to 35% too narrow, by our tests."], "structure": {"cell": {"a": 9.016, "b": 3.874, "c": 14.244}, "sites": [["Cd", "4c", 0.1719, 0.25, 0.0512], ["Ga", "4c", -0.0142, 0.25, 0.6769], ["Cl", "4c", 0.0144, 0.25, 0.8935], ["Cl", "4c", 0.1612, 0.25, 0.4913], ["Cl", "4c", 0.3007, 0.25, 0.2125]], "relaxed_in": "r²SCAN+rVV10", "starting_structure": "a calculated one from the Alexandria database"}, "values": {"filled_shells": {"Cd 4d": {"electrons_per_atom": 10.0, "centre_eV": -7.82, "lower_mark_eV": -8.1, "upper_mark_eV": -7.2}, "Ga 4s": {"electrons_per_atom": 1.9, "centre_eV": -2.71, "lower_mark_eV": -5.0, "upper_mark_eV": -0.4}, "Ga 4p": {"electrons_per_atom": 0.9, "centre_eV": null, "lower_mark_eV": null, "upper_mark_eV": -1.2}, "Cl 3p": {"electrons_per_atom": 5.6, "centre_eV": -2.82, "lower_mark_eV": -4.7, "upper_mark_eV": -1.5}}, "shares_within_0.3_eV_of_the_valence_band_top_percent": {"Cl 3p": 50, "Ga 4s": 45, "Ga 4p": 3, "Cd 4d": 1, "the rest": 1}, "shares_within_0.3_eV_of_the_conduction_band_bottom_percent": {"Ga 4p": 47, "Cl 3p": 13, "Ga 4s": 1, "the rest": 38}, "shares_of_the_highest_filled_state_percent": {"Cl 3p": 50, "Ga 4s": 45, "Ga 4p": 3, "the rest": 1}, "shares_of_the_lowest_empty_state_percent": {"Ga 4p": 22, "Cl 3p": 16, "Ga 4s": 1, "the rest": 61}}, "ground_state": {"method": "r²SCAN+rVV10", "program": "our DFT code", "energy_above_hull_meV_per_atom": 66, "magnetic_order": "none"}, "notes_on_the_results": {"notes": ["Part of Ga 4p lies far down, among the s bands, which pull its lower mark down to −15.1 eV, and can pull its centre too, which comes out at −5.21 eV, so neither is given as a value."]}, "run_times": {"this_property": ["Our DFT code, r²SCAN+rVV10 single point with density of states (20 atoms, 63 k-points, 336-point k-mesh for the density of states): 59 s on 16 vCPUs (Intel Xeon)."]}}